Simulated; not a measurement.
{"series": "Ions by the loss of NEtMe from TiClₙ(NEtMe), in the gas", "what_changes": "the number of Cl ligands, n", "about": "These values are gathered from the members' own records, and the series may have further members that aren't given here. A pair of members is compared in the methods that have both. The methods disagree on it if two put it in opposite orders, each by more than any stated margin, and it's otherwise too close to tell if one is within that margin. Signs are counted likewise. A percentage is null where the mean size is within the margin. Agreement between methods doesn't show that they're right.", "quantities": [{"quantity": "the threshold at 0 K of dissociative attachment, with the electron on what is lost, in eV", "methods_and_checks": ["A threshold is the least energy that an electron has to bring for the parts at rest, with no barrier or resonance calculated, and a negative one means that the step gives out energy. Single points in PySCF, in a triple-zeta basis with diffuse functions (quadruple zeta for CCSD(T)), on ωB97X-D3(BJ) structures, with a shared spin–orbit shift and, unless the value is vertical, zero-point energy. A member may never have been made. Each ion has the lowest form that any start reached. Other isomers weren't searched for, and may lie lower. Thresholds of attachment aren't checked against measurements."], "members": [{"member": "e⁻ + Ti(NEtMe) → Ti + NEtMe⁻", "note": "The methods disagree on the spin of Ti: the quintet is lower in r²SCAN-D4, by up to 0.37 eV. The relaxed Ti is taken as the triplet in every method. The doublet of Ti(NEtMe) lies too close to its quartet to be sure of its spin.", "ωB97M-V": 2.09, "PBE0-D3(BJ)": 2.59, "r²SCAN-D4": 2.96, "B2GP-PLYP-D3(BJ)": 2.15, "CCSD(T)": 2.2}, {"member": "e⁻ + TiCl2(NEtMe) → TiCl2 + NEtMe⁻", "ωB97M-V": 2.74, "PBE0-D3(BJ)": 2.86, "r²SCAN-D4": 2.96, "B2GP-PLYP-D3(BJ)": 2.94, "CCSD(T)": 3.07}, {"member": "e⁻ + TiCl3(NEtMe) → TiCl3 + NEtMe⁻", "ωB97M-V": 2.33, "PBE0-D3(BJ)": 2.51, "r²SCAN-D4": 2.68, "B2GP-PLYP-D3(BJ)": 2.84}], "agreement": {"margin": 0.05, "all methods": {"on_each_member's_sign": {"agree": 3, "disagree": 0}, "on_each_pair's_order": {"agree": 1, "disagree": 1, "too_close_to_tell": 1}}, "PBE0-D3(BJ) against ωB97M-V": {"on_each_member's_sign": {"agree": 3, "disagree": 0}, "on_each_pair's_order": {"agree": 2, "disagree": 1}, "mean_difference": 0.267, "mean_absolute_difference_as_percent_of_the_mean_size": 11.2, "mean_absolute_difference_in_changes_between_members_as_percent_of_their_mean_size": 58.5}, "r²SCAN-D4 against ωB97M-V": {"on_each_member's_sign": {"agree": 3, "disagree": 0}, "on_each_pair's_order": {"agree": 1, "disagree": 1, "too_close_to_tell": 1}, "mean_difference": 0.48, "mean_absolute_difference_as_percent_of_the_mean_size": 20.1, "mean_absolute_difference_in_changes_between_members_as_percent_of_their_mean_size": 100.0}, "B2GP-PLYP-D3(BJ) against ωB97M-V": {"on_each_member's_sign": {"agree": 3, "disagree": 0}, "on_each_pair's_order": {"agree": 3, "disagree": 0}, "mean_difference": 0.257, "mean_absolute_difference_as_percent_of_the_mean_size": 10.8, "mean_absolute_difference_in_changes_between_members_as_percent_of_their_mean_size": 69.2}, "CCSD(T) against ωB97M-V": {"on_each_member's_sign": {"agree": 2, "disagree": 0}, "on_each_pair's_order": {"agree": 1, "disagree": 0}, "mean_difference": 0.22, "mean_absolute_difference_as_percent_of_the_mean_size": 9.1, "mean_absolute_difference_in_changes_between_members_as_percent_of_their_mean_size": 33.8}}}, {"quantity": "the threshold at 0 K of dissociative ionisation, in eV", "methods_and_checks": ["A threshold is the least energy that an electron has to bring for the parts at rest, with no barrier or resonance calculated, and a negative one means that the step gives out energy. Single points in PySCF, in a triple-zeta basis with diffuse functions (quadruple zeta for CCSD(T)), on ωB97X-D3(BJ) structures, with a shared spin–orbit shift and, unless the value is vertical, zero-point energy. A member may never have been made. Each ion has the lowest form that any start reached. Other isomers weren't searched for, and may lie lower. The check that follows covers only the members that are marked as within it. On 16 measured thresholds of dissociative ionisation (of halomethanes, three hydrides and three carbonyls), ωB97M-V is off by a mean of 0.25 eV (2.1%), which passes the limit of 3% that was set beforehand, as do its trends."], "members": [{"member": "e⁻ + Ti(NEtMe) → Ti⁺ + NEtMe + 2 e⁻", "note": "ωB97M-V is 0.66 eV from CCSD(T) for this value, so the main value is unsure. The doublet of Ti(NEtMe) lies too close to its quartet to be sure of its spin.", "ωB97M-V": 9.26, "PBE0-D3(BJ)": 9.49, "r²SCAN-D4": 9.57, "B2GP-PLYP-D3(BJ)": 9.54, "CCSD(T)": 9.91}, {"member": "e⁻ + TiCl3(NEtMe) → TiCl3⁺ + NEtMe + 2 e⁻", "ωB97M-V": 12.07, "PBE0-D3(BJ)": 11.97, "r²SCAN-D4": 11.85, "B2GP-PLYP-D3(BJ)": 12.17}], "agreement": {"margin": 0.05, "all methods": {"on_each_member's_sign": {"agree": 2, "disagree": 0}, "on_each_pair's_order": {"agree": 1, "disagree": 0}}, "PBE0-D3(BJ) against ωB97M-V": {"on_each_member's_sign": {"agree": 2, "disagree": 0}, "on_each_pair's_order": {"agree": 1, "disagree": 0}, "mean_difference": 0.065, "mean_absolute_difference_as_percent_of_the_mean_size": 1.5, "mean_absolute_difference_in_changes_between_members_as_percent_of_their_mean_size": 11.7}, "r²SCAN-D4 against ωB97M-V": {"on_each_member's_sign": {"agree": 2, "disagree": 0}, "on_each_pair's_order": {"agree": 1, "disagree": 0}, "mean_difference": 0.045, "mean_absolute_difference_as_percent_of_the_mean_size": 2.5, "mean_absolute_difference_in_changes_between_members_as_percent_of_their_mean_size": 18.9}, "B2GP-PLYP-D3(BJ) against ωB97M-V": {"on_each_member's_sign": {"agree": 2, "disagree": 0}, "on_each_pair's_order": {"agree": 1, "disagree": 0}, "mean_difference": 0.19, "mean_absolute_difference_as_percent_of_the_mean_size": 1.8, "mean_absolute_difference_in_changes_between_members_as_percent_of_their_mean_size": 6.4}}}, {"quantity": "the threshold at 0 K of dissociative attachment, with the electron on what remains, in eV", "methods_and_checks": ["A threshold is the least energy that an electron has to bring for the parts at rest, with no barrier or resonance calculated, and a negative one means that the step gives out energy. Single points in PySCF, in a triple-zeta basis with diffuse functions (quadruple zeta for CCSD(T)), on ωB97X-D3(BJ) structures, with a shared spin–orbit shift and, unless the value is vertical, zero-point energy. A member may never have been made. Each ion has the lowest form that any start reached. Other isomers weren't searched for, and may lie lower. Thresholds of attachment aren't checked against measurements."], "members": [{"member": "e⁻ + Ti(NEtMe) → Ti⁻ + NEtMe", "note": "The doublet of Ti(NEtMe) lies too close to its quartet to be sure of its spin.", "ωB97M-V": 2.6, "PBE0-D3(BJ)": 2.69, "r²SCAN-D4": 2.63, "B2GP-PLYP-D3(BJ)": 2.84, "CCSD(T)": 2.93}, {"member": "e⁻ + TiCl3(NEtMe) → TiCl3⁻ + NEtMe", "ωB97M-V": 0.72, "PBE0-D3(BJ)": 0.96, "r²SCAN-D4": 1.34, "B2GP-PLYP-D3(BJ)": 1.41}], "agreement": {"margin": 0.05, "all methods": {"on_each_member's_sign": {"agree": 2, "disagree": 0}, "on_each_pair's_order": {"agree": 1, "disagree": 0}}, "PBE0-D3(BJ) against ωB97M-V": {"on_each_member's_sign": {"agree": 2, "disagree": 0}, "on_each_pair's_order": {"agree": 1, "disagree": 0}, "mean_difference": 0.165, "mean_absolute_difference_as_percent_of_the_mean_size": 9.9, "mean_absolute_difference_in_changes_between_members_as_percent_of_their_mean_size": 8.0}, "r²SCAN-D4 against ωB97M-V": {"on_each_member's_sign": {"agree": 2, "disagree": 0}, "on_each_pair's_order": {"agree": 1, "disagree": 0}, "mean_difference": 0.325, "mean_absolute_difference_as_percent_of_the_mean_size": 19.6, "mean_absolute_difference_in_changes_between_members_as_percent_of_their_mean_size": 31.4}, "B2GP-PLYP-D3(BJ) against ωB97M-V": {"on_each_member's_sign": {"agree": 2, "disagree": 0}, "on_each_pair's_order": {"agree": 1, "disagree": 0}, "mean_difference": 0.465, "mean_absolute_difference_as_percent_of_the_mean_size": 28.0, "mean_absolute_difference_in_changes_between_members_as_percent_of_their_mean_size": 23.9}}}]}